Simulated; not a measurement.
{"title": "On fluorinated monoclinic ZrO₂(-111), with 18.0 F per nm², one Zr atom takes 1 NH₂ in exchange for the surface's halide", "sort": "ligand exchange", "process": "A model of a step in thermal atomic layer etching. Materials and reagents are varied systematically, so this pair needn't be a known or workable etch.", "surface": "fluorinated monoclinic ZrO₂(-111), with 18.0 F per nm². The reacting atom is one of the top Zr atoms, chosen for its bonds to F. As prepared it has 5 F and 3 O as neighbours, of which 1 F is terminal. But the starting surface here is a rebuilt form that a search found, 0.85 eV below the prepared one in r²SCAN+rVV10, in which the Zr atom has already come out onto the surface, 6.4 Å from its site, and has 6 F as neighbours. An O and an F have also traded sites 8 Å from that atom, which gives 0.2 eV of that gain.", "notation": "Each energy is that of its equation's right side less the left, so it's negative where energy is released. What isn't in square brackets is a gas.", "series": [{"series": "On fluorides and fluorinated surfaces, a metal atom takes 1 NH₂ in exchange for the surface's halide", "what_changes": "the surface", "here": "fluorinated monoclinic ZrO₂(-111), with 18.0 F per nm²"}, {"series": "On fluorinated monoclinic ZrO₂(-111), with 18.0 F per nm², one Zr atom takes 1 of an anionic ligand in exchange for the surface's halide", "what_changes": "the ligand", "here": "NH₂"}, {"series": "On fluorinated monoclinic ZrO₂(-111), with 18.0 F per nm², one Zr atom takes one NH₂ after another", "what_changes": "their number", "here": 1}], "method": {"slab": "The slab was cut from the bulk crystal, with 3 trilayers, of which the lowest is held. Some of the top layer's O were each exchanged for two F, at places that were sought with the learned potential PET-MAD and ranked in r²SCAN+rVV10. That layer is an oxyfluoride, with about a quarter of the F below the surface. Its back has the same ending, which is held too. For this record DFT relaxed all but the 48 held atoms of the slab's 132 (Zr₃₆O₄₈F₄₈), in a periodic cell of 11.97 by 12.18 Å at 114° (1.33 nm²) that is 30 Å high.", "dft": "Plane-wave PAW DFT in our DFT code, with a cutoff of 570 eV (around which the plane waves fade out), the Γ point alone, Gaussian smearing of 0.02 eV and a dipole correction. Each gas is one molecule in a box, at the same cutoff. Structures were converged on r²SCAN+rVV10's own forces, to 0.03 eV/Å unless a doubt says otherwise, by our optimiser, in which a learned potential only chooses the next point. Each energy is then a single point with a search for lower electronic states, magnetic ones included. The values in HSE06-D3(BJ), rev-vdW-DF2, RPBE and ωB97M-V are such single points on r²SCAN+rVV10's structures, and not those methods' own minima or saddles. RPBE has no dispersion term, so can put a state that dispersion binds, as it does a large adsorbed molecule, far too high.", "search": "Each changed surface was searched with the potential PET-MAD-S 1.6, learned from r²SCAN without spin, with D3(BJ) added, in 432 to 768 relaxations from random starts, short hot dynamics, ligands placed anew and hops of anions. Only forms in which every ligand is whole and bonded to the reacting atom, and no other metal atom has moved by over 1.6 Å, were counted. Those counts include a deeper search, from new starts and with more moves of anions, for the starting surface, the surface with 1 NH₂ on its Zr atom and 1 F fewer and the surface without its Zr atom and 4 F. The prepared surface stays the start unless DFT puts another form over 0.1 eV lower. A further search began from a form of the state before that DFT had relaxed. The vacancy was also searched without the limit on moves, which found nothing over 0.1 eV below the given form. More starts were then made from these states' forms and their relatives' (with other ligands, or more or fewer, on this slab or a like one), and most were first relaxed and ranked with a second learned potential. Such a start led DFT to the given form of [the starting surface], [the surface with 1 NH₂ on its Zr atom and 1 F fewer] and [the surface without its Zr atom and 4 F]. This record's counts and times leave out that ranking, and the starts that weren't kept. Molecules' shapes and spins were searched with the learned potential OrbMol-v2. DFT relaxed the lowest one or few of each, and its own lowest is given. A lower form may exist."}, "known_errors": ["This sort missed our check against the temperatures at which chlorosilanes and TiCl₄ begin to etch fluoride powders, which tests only an order. Over 17 cases, the energy of an atom's whole removal from one flat face in r²SCAN+rVV10 put 28 of 38 like pairs (74%) in the measured order, where the mark was 75% and chance gives 50%. Those cases rest on seven slabs, and no other ligand or sort of surface was tested.", "A search with twice the effort and another seed led DFT to a form of one of the changed surfaces over 0.1 eV lower in 11 of 46 repeated cases (by up to 1.33 eV). Those repeats were made without any deeper search. On halides, slabs with 1.5 to 2.1 times the atoms changed 12 cases' energies by 0.076 eV on average (2.1% of their mean size), and by at most 0.22. VASP, on the same structures and where it found the same total moments, changed 26 cases' energies by 0.035 eV on average (1.3% of their mean size), and by at most 0.18. A finer k-mesh changed 24 cases' energies by 0.007 eV on average (0.2% of their mean size), and by at most 0.08.", "With two or more ligands on the atom, one search alone can miss a far lower form. ", "Molecules and crystals passed our check of the changes between like cases, against measured or tabulated enthalpies, which include the vibrations that these energies lack. r²SCAN+rVV10's mean errors, with their shares of the enthalpies' mean size, were 0.17 eV (5%) for 19 sublimations of halides, 0.10 eV (9%) for 13 gaseous dimers and adducts, 0.31 eV (33%) for 9 gas reactions that each exchange two to four F for Cl (half of it from InF₃ alone) and 0.33 eV (35%) for 4 reactions that form gaseous acetylacetonates. In the first two groups its values mostly lie above the enthalpies. On r²SCAN+rVV10's structures the four shares were 4, 8, 50 and 52% in HSE06-D3(BJ); 11, 10, 39 and 46% in rev-vdW-DF2; 43, 42, 41 and 53% in RPBE; 4, 5, 35 and 24% in ωB97M-V.", "Energies are electronic ones, extrapolated to no smearing, with no zero-point, thermal or entropy terms and no spin–orbit coupling. They hold for this slab and coverage, and the slab's size wasn't varied for this case.", "These are differences between minima. No barrier was calculated, nor any decomposition of the ligands, and each gas is the one written molecule, though some would condense or form larger ones."], "doubts": ["Some of these results are doubtful; see the notes after them."], "values": [{"quantity": "energy to take up the last ligand from its acid", "definition": "[the starting surface] + NH₃ → [the surface with 1 NH₂ on its Zr atom and 1 F fewer] + HF", "eV": {"r²SCAN+rVV10": 0.74, "HSE06-D3(BJ)": 0.7, "rev-vdW-DF2": 0.91, "RPBE": 2.03, "ωB97M-V": 0.62}, "agreement": "The 4 methods with dispersion agree on the sign, and span 0.29 eV, or 39% of r²SCAN+rVV10's value. RPBE, without dispersion, has the same sign as r²SCAN+rVV10."}, {"quantity": "energy for the atom to leave with its ligands", "definition": "[the surface with 1 NH₂ on its Zr atom and 1 F fewer] → [the surface without its Zr atom and 4 F] + ZrF₃(NH₂)", "eV": {"r²SCAN+rVV10": 3.18, "HSE06-D3(BJ)": 2.95, "rev-vdW-DF2": 2.4, "RPBE": 0.11, "ωB97M-V": 3.3}, "agreement": "The 4 methods with dispersion agree on the sign, and span 0.90 eV, or 28% of r²SCAN+rVV10's value. RPBE, without dispersion, has the same sign as r²SCAN+rVV10."}, {"quantity": "energy for the atom to leave as its plain halide", "definition": "[the starting surface] → [the surface without its Zr atom and 4 F] + ZrF₄", "eV": {"r²SCAN+rVV10": 2.66, "HSE06-D3(BJ)": 2.46, "rev-vdW-DF2": 2.09, "RPBE": 0.89, "ωB97M-V": 2.71}, "agreement": "The 4 methods with dispersion agree on the sign, and span 0.62 eV, or 23% of r²SCAN+rVV10's value. RPBE, without dispersion, has the same sign as r²SCAN+rVV10."}, {"quantity": "energy of the whole removal from this site", "definition": "[the starting surface] + NH₃ → [the surface without its Zr atom and 4 F] + ZrF₃(NH₂) + HF", "eV": {"r²SCAN+rVV10": 3.92, "HSE06-D3(BJ)": 3.64, "rev-vdW-DF2": 3.32, "RPBE": 2.15, "ωB97M-V": 3.92}, "agreement": "The 4 methods with dispersion agree on the sign, and span 0.60 eV, or 15% of r²SCAN+rVV10's value. RPBE, without dispersion, has the same sign as r²SCAN+rVV10."}], "notes": ["With 1 NH₂, 1 of the surface's own O has changed site. That state's energy includes this, on which the methods can differ much.", "With 1 NH₂, the Zr atom has moved 6.6 Å from its place in the rebuilt surface."], "states": {"about": "All of these are r²SCAN+rVV10's, unless a key names another method. An atom's number is its place in the cell, and a bonded neighbour is any atom within about 1.3 times the sum of the covalent radii. A slab's gap and edges are those of the whole thin slab at its k-points, surface states and underside included, so they aren't the material's own. Where a molecule has no bound empty level, its LUMO is a state of its box. The dipole is the whole cell's, and is positive where its positive end is on top. Numbers differ from state to state. Positions are those of the reacting atom, its ligands and their bonded neighbours, or of the atoms around a vacancy, with the vacuum along +z.", "each": [{"state": "the starting surface", "formula": "Zr₃₆O₄₈F₄₈", "other_starts_relaxed_by_dft_lie_higher_by_eV": [0.19, 0.33, 0.33, 0.37, 0.37, 0.43, 0.43, 0.85], "bonded_neighbours_Å": {"Zr112": "F128 1.89, F131 1.89, F95 1.90, F124 2.22, F130 2.22, F127 2.24"}, "bonds_that_tie_it_to_the_surface_Å": {"Zr112": [2.22, 2.22, 2.24]}, "bader_charges_e": {"Zr112": 2.82}, "gap_eV": {"r²SCAN+rVV10": 4.6, "HSE06-D3(BJ)": 5.74}, "band_edges_from_the_vacuum_eV": {"r²SCAN+rVV10": {"highest_filled": -9.79, "lowest_empty": -5.18}, "HSE06-D3(BJ)": {"highest_filled": -10.65, "lowest_empty": -4.91}}, "dipole_e_Å": -0.2, "positions_Å": "F95 0.27 -3.77 18.82; Zr112 -0.48 -2.16 18.16; F124 -1.20 -0.70 16.65; F127 0.88 -2.41 16.40; F128 -1.99 -1.82 19.26; F130 -1.85 -3.40 16.92; F131 0.73 -0.84 18.77"}, {"state": "the surface with 1 NH₂ on its Zr atom and 1 F fewer", "formula": "Zr₃₆NH₂O₄₈F₄₇", "other_starts_relaxed_by_dft_lie_higher_by_eV": [0.2, 0.2, 0.37, 0.41, 0.68, 0.91, 0.91, 0.93, 1.05], "bonded_neighbours_Å": {"Zr112": "F101 1.88, F128 2.00, F125 2.04, F131 2.05, N132 2.22, O109 2.36"}, "bonds_that_tie_it_to_the_surface_Å": {"Zr112": [2.0, 2.04, 2.05, 2.36]}, "ligands'_bonds_to_metal_atoms_Å": ["NH₂: N132–Zr107 2.27, N132–Zr112 2.22"], "rise_from_its_starting_place_Å": -0.8, "bader_charges_e": {"Zr112": 2.77, "N132": -1.35, "sum over the ligands": -0.54}, "gap_eV": {"r²SCAN+rVV10": 4.58, "HSE06-D3(BJ)": 5.71}, "band_edges_from_the_vacuum_eV": {"r²SCAN+rVV10": {"highest_filled": -9.02, "lowest_empty": -4.44}, "HSE06-D3(BJ)": {"highest_filled": -9.89, "lowest_empty": -4.18}}, "dipole_e_Å": 0.34, "positions_Å": "F101 -5.54 1.75 19.23; Zr107 -4.33 2.07 14.54; O109 -6.21 1.50 15.05; Zr112 -5.78 1.69 17.36; F125 -6.96 3.26 16.84; F128 -4.29 0.61 16.57; F131 -7.28 0.32 17.11; N132 -4.25 3.09 16.57; H133 -4.49 4.07 16.71; H134 -3.34 2.93 16.99"}, {"state": "NH₃", "formula": "NH₃", "bonded_neighbours_Å": {"H1": "N2 1.01"}, "bader_charges_e": {"H1": 0.35, "N2": -1.05}}, {"state": "HF", "formula": "HF", "bonded_neighbours_Å": {"H1": "F2 0.92"}, "bader_charges_e": {"H1": 0.72, "F2": -0.72}}, {"state": "the surface without its Zr atom and 4 F", "formula": "Zr₃₅O₄₈F₄₄", "other_starts_relaxed_by_dft_lie_higher_by_eV": [0.06, 0.09, 0.1, 0.12, 0.15, 1.17, 1.21, 1.3, 1.33, 1.37], "bonded_neighbours_Å": {"F123": "Zr105 1.89", "F126": "Zr111 1.89", "F121": "Zr102 1.89", "Zr105": "F123 1.89, F99 2.23, O92 2.12, O109 2.15, O89 2.19, O86 2.23, O79 2.25", "F124": "Zr106 1.90", "Zr112": "F127 1.88, F117 2.12, F100 2.24, F114 2.41, O85 2.06, O109 2.15, O89 2.16", "Zr106": "F124 1.90, F119 2.19, O88 2.11, O108 2.13, O85 2.16, O91 2.25, O80 2.30"}, "gap_eV": {"r²SCAN+rVV10": 4.55, "HSE06-D3(BJ)": 5.69}, "dipole_e_Å": 0.01, "positions_Å": "Zr105 8.45 9.46 14.56; Zr106 14.61 13.20 14.60; Zr112 11.37 10.92 15.24; F121 5.50 10.90 16.69; F123 8.24 9.57 16.44; F124 14.81 12.93 16.47; F126 4.81 7.33 17.01"}, {"state": "ZrF₃(NH₂)", "formula": "ZrNH₂F₃", "bonded_neighbours_Å": {"Zr1": "F2 1.91, F4 1.91, F3 1.91, N5 2.02"}, "bader_charges_e": {"Zr1": 2.67, "F2": -0.7, "F3": -0.71, "F4": -0.7, "N5": -1.34}, "homo_lumo_gap_eV": {"r²SCAN+rVV10": 5.22, "HSE06-D3(BJ)": 6.31}, "positions_Å": "Zr1 7.91 8.22 8.36; F2 7.33 9.71 7.31; F3 6.37 7.32 9.04; F4 9.01 8.69 9.85; N5 8.95 6.98 7.16; H6 8.87 6.92 6.15; H7 9.64 6.31 7.46"}, {"state": "ZrF₄", "formula": "ZrF₄", "bonded_neighbours_Å": {"Zr1": "F5 1.90, F3 1.90, F2 1.90, F4 1.90"}, "bader_charges_e": {"Zr1": 2.75, "F5": -0.69}}]}, "notes_on_the_results": {"doubts": ["In the surface with 1 NH₂ on its Zr atom and 1 F fewer, 4 atoms that lay over 6 Å from the site have moved by over 0.9 Å, so its energy includes a wider rearrangement, and may depend on the cell."]}, "run_times": ["r²SCAN+rVV10 relaxation in our DFT code, with the learned potential PET-MAD choosing the steps, 40 runs (127 to 134 atoms): 41 to 379 s each on 16 vCPUs (AMD EPYC, AMD EPYC 9755, Intel Xeon).", "r²SCAN+rVV10 single point in our DFT code, with a search for lower electronic states, 40 runs (127 to 134 atoms): 79 to 382 s each on 16 vCPUs (AMD EPYC, AMD EPYC 9755, Intel Xeon, Intel Xeon 6975P-C).", "search for low forms with the learned potential PET-MAD and D3(BJ), 9 runs (127 to 134 atoms): 935 to 5,855 s each on 16 vCPUs (AMD EPYC, Intel Xeon).", "search for low forms with the learned potential PET-MAD and D3(BJ), 2 runs (132 atoms): 2,909 to 4,368 s each on 32 vCPUs (AMD EPYC, Intel Xeon).", "rev-vdW-DF2 single point in our DFT code, with a search for lower electronic states, 4 runs (127 to 134 atoms): 92 to 159 s each on 16 vCPUs (AMD EPYC 9755).", "RPBE single point in our DFT code, with a search for lower electronic states, 4 runs (127 to 134 atoms): 79 to 114 s each on 16 vCPUs (AMD EPYC 9755).", "HSE06-D3(BJ) single point in our DFT code, with a search for lower electronic states, 4 runs (127 to 134 atoms): 18 to 20 s each on one H100.", "ωB97M-V single point in our DFT code, with a search for lower electronic states, 4 runs (127 to 134 atoms): 46 to 88 s each on one H100.", "search for a molecule's low forms with the learned potential OrbMol-v2, 4 runs (2 to 7 atoms): 11 to 19 s each on 8 vCPUs (AMD EPYC, Intel Xeon).", "r²SCAN+rVV10 relaxation of a molecule in our DFT code, with the learned potential OrbMol-v2 choosing the steps, 4 runs (2 to 7 atoms): 12 to 36 s each on 16 vCPUs (AMD EPYC, Intel Xeon).", "r²SCAN+rVV10 single point of a molecule in our DFT code, with a search for lower electronic states, 4 runs (2 to 7 atoms): 32 to 114 s each on 8 vCPUs (AMD EPYC, Intel Xeon).", "rev-vdW-DF2 single point of a molecule in our DFT code, with a search for lower electronic states, 4 runs (2 to 7 atoms): 18 to 64 s each on 8 vCPUs (AMD EPYC, Intel Xeon).", "RPBE single point of a molecule in our DFT code, with a search for lower electronic states, 4 runs (2 to 7 atoms): 9 to 35 s each on 8 vCPUs (AMD EPYC, Intel Xeon).", "HSE06-D3(BJ) single point of a molecule in our DFT code, with a search for lower electronic states, 2 runs (2 to 4 atoms): 19 to 54 s each on 8 vCPUs (AMD EPYC, Intel Xeon).", "ωB97M-V single point of a molecule in our DFT code, with a search for lower electronic states, 2 runs (2 to 4 atoms): 66 to 191 s each on 8 vCPUs (AMD EPYC, Intel Xeon).", "HSE06-D3(BJ) single point of a molecule in our DFT code, with a search for lower electronic states (7 atoms): 108 s on 16 vCPUs (Intel Xeon).", "ωB97M-V single point of a molecule in our DFT code, with a search for lower electronic states (7 atoms): 209 s on 16 vCPUs (Intel Xeon).", "HSE06-D3(BJ) single point of a molecule in our DFT code, with a search for lower electronic states (5 atoms): 12 s on one H200.", "ωB97M-V single point of a molecule in our DFT code, with a search for lower electronic states (5 atoms): 14 s on one H200."]}